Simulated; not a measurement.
{"material": "amorphous As₄₁Ge₂₈Te₂₄Se₇", "nominal_atomic_percent": {"As": 41.0, "Ge": 28.0, "Se": 7.0, "Te": 24.0}, "how_its_cells_were_made": "A learned potential (a NEP) cooled 6 melts of about 100 atoms (starting temperature 1200 K) at 0.7 K/ps, under 0.3 GPa, and another, PET-MAD, annealed them. VASP, in r²SCAN+rVV10 without spin, then relaxed each glass's atoms and volume at 0 K. The melts were cooled under a load, which was chosen to bring six trial glasses near their measured densities. So fast a quench leaves more disorder than a real glass has, and the composition may really crystallise or unmix.", "cell": "Number 1 of 6. One cell's values scatter about the glass's.", "atoms_in_the_cell": {"As": 40, "Ge": 27, "Se": 7, "Te": 23}, "structure": {"method": "A learned potential's quench, last relaxed in r²SCAN+rVV10 by our DFT code.", "cubic_cell_side_angstrom": 13.975, "positions_angstrom": {"As": [[12.36, 10.33, 13.08], [7.91, 8.27, 5.43], [13.92, 4.64, 2.78], [8.33, 10.62, 6.16], [2.8, 10.4, 5.65], [3.63, 12.38, 4.42], [10.41, 13.09, 11.76], [13.86, 11.71, 4.77], [10.01, 8.3, 4.07], [6.24, 3.33, 12.54], [11.07, 6.38, 13.67], [13.55, 7.84, 10.7], [13.81, 8.73, 6.96], [8.08, 9.91, 8.55], [12.73, 4.18, 10.37], [1.33, 12.11, 6.74], [7.2, 11.95, 9.65], [12.62, 12.03, 0.91], [0.99, 3.07, 10.77], [9.5, 9.58, 2.06], [6.01, 0.06, 1.36], [4.91, 10.22, 6.97], [13.58, 6.14, 4.64], [9.99, 3.05, 12.84], [2.01, 10.08, 9.7], [11.22, 2.45, 0.94], [2.03, 11.45, 11.76], [0.5, 3.36, 6.75], [2.47, 4.85, 6.0], [1.63, 1.5, 5.55], [1.19, 5.83, 13.24], [10.68, 10.25, 5.52], [13.31, 2.29, 13.6], [0.72, 1.8, 8.68], [5.37, 10.72, 10.78], [0.04, 10.78, 8.38], [11.93, 2.17, 11.56], [0.83, 9.82, 13.25], [2.94, 1.4, 7.73], [1.71, 7.9, 11.96]], "Ge": [[6.05, 8.32, 10.15], [3.68, 3.79, 7.86], [11.67, 4.79, 1.64], [11.83, 2.91, 6.58], [1.62, 12.12, 3.01], [8.57, 0.12, 7.87], [0.69, 6.59, 1.53], [10.16, 7.82, 11.23], [6.33, 2.58, 5.36], [13.0, 5.89, 12.15], [3.97, 11.38, 8.91], [10.03, 1.55, 3.63], [8.8, 1.01, 12.1], [5.23, 11.15, 3.0], [12.16, 13.45, 5.13], [11.52, 5.06, 5.3], [7.2, 8.73, 1.22], [8.32, 11.83, 11.83], [1.92, 9.97, 1.59], [11.43, 8.64, 0.77], [6.98, 13.58, 13.1], [6.72, 5.7, 12.3], [6.0, 4.36, 1.89], [13.9, 13.88, 13.79], [4.79, 13.86, 8.68], [11.38, 8.68, 7.22], [5.46, 2.09, 10.38]], "Se": [[12.54, 1.78, 4.41], [10.33, 13.0, 3.7], [4.95, 7.25, 12.11], [3.06, 3.09, 4.41], [10.02, 4.91, 3.39], [8.0, 1.87, 10.0], [7.2, 12.45, 2.72]], "Te": [[2.98, 4.67, 10.24], [4.7, 13.92, 11.94], [11.35, 13.23, 7.56], [3.03, 7.59, 2.05], [4.79, 7.73, 7.82], [0.31, 13.31, 11.24], [10.57, 9.93, 9.43], [5.68, 5.29, 4.24], [9.0, 2.23, 6.15], [7.82, 6.02, 0.77], [13.28, 8.63, 2.67], [10.28, 13.02, 0.44], [0.53, 6.76, 8.5], [4.2, 3.84, 0.07], [10.28, 6.33, 7.26], [4.32, 10.93, 0.58], [6.22, 3.97, 7.76], [8.36, 9.33, 12.56], [8.19, 6.26, 10.16], [6.11, 13.71, 6.39], [1.93, 0.23, 1.44], [5.83, 8.67, 3.81], [7.56, 2.17, 2.0]]}}, "density": {"method": "The volume that VASP's r²SCAN+rVV10 gave after the learned potential's quench.", "known_error": "It was about 4% under the measured density in 32 chalcogenide glasses and films.", "g_per_cm3": 5.14}, "thermal_conductivity": {"method": "Calculated by the harmonic theory of Allen and Feldman, in r²SCAN+rVV10 without spin, by our plane-wave PAW DFT code. That relaxed the cell's atoms again at its volume, to 0.003 eV/Å, and found its force constants by perturbation theory, at 300 eV and Γ. They were interpolated to 4×4×4 wavevectors. The long-ranged forces of the Born charges are left out in this cell, where the filled and empty levels at that k-point, which may be a defect's, lie within 0.5 eV, and the levels there are smeared by 0.05 eV. A mode's diffusivity sums its couplings to the others by the heat flux, and we gave that sum's delta function a Gaussian's standard deviation of 0.42 meV, which is four spacings of the lower half of the modes. The modes have Bose–Einstein statistics, and the structure is frozen at every temperature. Anharmonicity, the long free paths of sound waves, any electrons' heat and a film's interfaces are left out.", "known_error": "It usually reads low, and it failed its check on changes. For about 35 chalcogenide glasses and films at room temperature, it gave a median of about 0.75 of the measured value, and 0.6 to 1.15 for eight in ten. Most bulk selenides read about 0.7, as did Ge₂Sb₂Te₅, the best-measured film, while one laboratory's films and two Te-rich glasses mostly read high. It followed the changes among bulk Ge–Ga–Se glasses, but among like tellurides it did worse than assuming none. Other temperatures are unchecked, and many such glasses soften or crystallise below 600 K.", "at_300_k_w_per_m_k": 0.175, "along_x_y_and_z_at_300_k_w_per_m_k": [0.168, 0.169, 0.187], "by_temperature_w_per_m_k": {"100 K": 0.159, "150 K": 0.168, "200 K": 0.172, "250 K": 0.174, "300 K": 0.175, "400 K": 0.176, "500 K": 0.176, "600 K": 0.177}}, "run_times": ["r²SCAN+rVV10 relaxation, perturbation theory and Allen–Feldman sums in our DFT code (97 atoms): 937 s on 16 vCPUs (AMD EPYC)."]}